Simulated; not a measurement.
{"formula": "K2TiSi3O9", "space_group": "P6_3/m", "property": "electronic permittivity and Born charges", "method": {"name": "HSE06 perturbation theory, with the ions held, on the structure from r²SCAN", "program": "dft", "known_error": "In our tests of HSE06 on 19 crystals without moments, the electronic permittivity was typically 2% from the measured one, and at worst 35% too low."}, "notes": ["The indices and the reflectance, at normal incidence, hold well below the gap and above the vibrations, and the polarisability is by Clausius and Mossotti's relation. A single permittivity is a mean over directions, and the single index and the reflectance follow from the mean electronic permittivity. The principal indices are listed lowest first, and the birefringence is their spread.", "Tensors have x along a and y in the plane of a and b, and a Born tensor is that of the atom at its site's listed position, with a row for each direction of the field. An element's sites are numbered in the structure's order.", "The structure's stability wasn't tested in HSE06.", "The remaining notes are on the crystal's structure and ground state.", "In a wide-gap oxide of Ti, V, Nb, Ta, Mo or W, the gap in r²SCAN is typically 0 to 15% below the measured edge of absorption, by our tests."], "structure": {"cell": {"a": 6.772, "c": 9.965}, "sites": [["K", "4f", "1/3", "2/3", 0.0552], ["Ti", "2b", 0, 0, 0], ["Si", "6h", 0.3765, 0.126, 0.25], ["O", "6h", 0.4857, 0.4042, 0.25], ["O", "12i", 0.017, 0.7729, 0.6126]], "relaxed_in": "r²SCAN", "starting_structure": "a measured one from the Crystallography Open Database"}, "values": {"electronic_permittivity": 2.86, "refractive_index": 1.69, "principal_refractive_indices": [1.668, 1.668, 1.735], "birefringence": 0.067, "reflectance_below_the_gap": 0.066, "electronic_polarisability_Å3_per_formula_unit": 18.1, "electronic_permittivity_tensor": [[2.78, 0, 0], [0, 2.78, 0], [0, 0, 3.01]], "born_charges_e": [{"site": "K", "mean": 1.24, "tensor": [[1.32, -0.01, 0], [0.01, 1.32, 0], [0, 0, 1.08]]}, {"site": "Ti", "mean": 5.28, "tensor": [[4.84, -0.51, 0], [0.51, 4.84, 0], [0, 0, 6.16]]}, {"site": "Si", "mean": 3.53, "tensor": [[3.62, 0.9, 0], [0.27, 3.2, 0], [0, 0, 3.78]]}, {"site": "O1", "mean": -1.91, "tensor": [[-1.55, -0.72, 0], [-0.43, -2.87, 0], [0, 0, -1.31]]}, {"site": "O2", "mean": -2.1, "tensor": [[-1.85, 0.63, -0.85], [0.63, -1.84, 0.69], [-0.92, 0.79, -2.62]]}]}, "ground_state": {"method": "r²SCAN", "program": "dft", "energy_above_hull_meV_per_atom": 0, "magnetic_order": "none"}, "run_times": {"this_property": ["HSE06 single point (30 atoms, 18 k-points): 11 s on 16 vCPUs (AMD EPYC).", "HSE06 DFPT permittivity and Born charges with their ground state (30 atoms, 18 k-points, further k-points of its own for the field's response): 73 s on 32 vCPUs (Intel Xeon).", "Together these used 42 vCPU-minutes."]}}